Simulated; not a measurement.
{"what": "Modifying a surface, as before an etch: Se replaced by S, on a monolayer of WSe₂", "coverage": "4 exchanges in the cell, which is 2.7 per nm², or 1/4 for each (1×1) cell of the unreconstructed face", "series": "The coverage changes, through 1, 4, 8, 12 and 16 in the cell.", "method": "Plane-wave PAW DFT in our DFT code, with a smooth cutoff centred on 570 eV, a Γ-centred 3×3 mesh, a dipole correction, and Gaussian smearing of 0.02 eV, extrapolated to zero. Slabs and gases were relaxed in r²SCAN+rVV10. RPBE, rev-vdW-DF2 and HSE06 are single points on the r²SCAN+rVV10 structures and lattice, and of those only rev-vdW-DF2 has dispersion. The cell keeps the untreated lattice, so a modified layer can be strained. Energies have no zero-point, thermal or spin–orbit terms, and none is a barrier. Each slab's energy had a search for lower electronic states, spin-polarised ones included (a lighter one in HSE06). Each gas is the lowest of a few shapes, in each functional's own lowest spin, which needn't be the measured ground state.", "starting_surface": "W₁₆Se₃₂, over 150.9 Å². The sheet has the bulk crystal's lattice, and its lowest plane of atoms is held.", "search": "Basin hopping with short anneals, on the learned potential PET-MAD-S (1.6), which has no spin, tried 7,835 structures, with the added atoms on the surface, in its bonds and beneath it. The lowest structures on like materials were also tried here, first on a learned potential. The surface's own atoms could move, but none was added or lost beyond the exchange, which fixes only the net composition. A structure didn't count if a molecule had come off, if two like added atoms had bonded, if one lay among the held atoms, or if it stood over 6 Å above the starting top. DFT calculated 3 of them and relaxed 3, with PET-MAD-S choosing the optimiser's steps. The lowest in this cell needn't be the real surface's form, nor one that it can reach.", "known_errors": "This surface's values haven't been checked against measurements. On elemental metals, r²SCAN+rVV10 overbound 14 measured adatoms by a mean 12% of their bonds (0.41 eV), and RPBE erred by 5%. Against nine measured enthalpies of reactions among main-group gases, the bare electronic energies were off by a mean 2% (0.16 eV) in r²SCAN+rVV10, 8% in RPBE, 5% in rev-vdW-DF2 and 2% in HSE06. Against four of tungsten's fluorides, which also lack spin–orbit coupling, r²SCAN+rVV10 overbound by a mean 7% (0.9 eV). Removal energies haven't been checked against measurements, and aren't etch rates. They can jump by several eV between coverages, with how well the hole heals. Of about 1,600 whose remaining atoms another calculation also reached, a fifth were over 10% lower with the rest in its lowest known form. RPBE's removal energies can be far below the others'. In one test each on Si, TiN and HfO₂, relaxing the slabs in RPBE at its own volume raised them by 1, 5 and 19% (up to 0.65 eV), which closed under a fifth of that difference. A second search, twice as hard and from another seed, ended over 0.05 eV a cell above or below the first in 3 of 78 plain overlayers, and in 33 of 76 rebuilt layers. Those 33 differed by a median 3% of the mean reaction energy (0.04 eV), and four by over 10%. On the same structures and one k-point, VASP differed from our DFT code by a mean 0.7% in both 173 reaction energies (0.01 eV) and 100 removal energies (0.03 eV).", "lowest_structure_in_r²SCAN+rVV10": "The added atoms lie on the surface, and break none of its back bonds.", "reaction_energies_eV (negative is downhill)": [{"reaction": "Se(surface) + H₂S(g) → S(surface) + H₂Se(g)", "mean_from_the_starting_surface": {"r²SCAN+rVV10": 0.05, "RPBE": -0.01, "rev-vdW-DF2": 0.02, "HSE06": 0.08}, "methods_on_its_sign": "too near zero to tell", "mean_from_1_to_4_in_the_cell": {"r²SCAN+rVV10": 0.06, "RPBE": -0.01, "rev-vdW-DF2": 0.02, "HSE06": 0.08}}, {"reaction": "Se(surface) + 1/2 S₂(g) → S(surface) + 1/2 Se₂(g)", "mean_from_the_starting_surface": {"r²SCAN+rVV10": -0.33, "RPBE": -0.44, "rev-vdW-DF2": -0.39, "HSE06": -0.34}, "methods_on_its_sign": "they agree"}], "taking_off_an_atom": {"about": "The energy to take one atom of the surface into the gas, alone or with ligands from within 5 Å. PET-MAD-S ranked up to 12 unlike atoms that have enough within that reach, mostly with only their own and the nearest others, and DFT relaxed what the easiest of those left behind. That had no further search, so each value is an upper bound on its reaction's energy in this cell. A lone atom was taken from a modified site. Bonds and moves are net changes, since a like atom can drop into the hole. Only these products were tried.", "from_the_starting_surface": [{"leaves_as": "Se(g)", "its_unpaired_electrons_in_r²SCAN+rVV10": 2, "energy_eV": {"r²SCAN+rVV10": 5.79, "RPBE": 4.7, "rev-vdW-DF2": 5.65, "HSE06": 5.54}, "methods_on_the_sign": "they agree", "bonds_cut": {"Se–W": 3}, "atoms_tried": 1, "largest_move_of_the_rest_Å": 0.08}]}, "the_modified_layer": {"about": "All in r²SCAN+rVV10, as means over each group. For the surface's own atoms, two numbers are the values before and after the modification. Bonds are judged by distance. A back bond joins two of the starting surface's atoms, other than H and terminal groups, and counts as broken once it's 25% longer or another atom has gone into it. ICOHP (more negative for a stronger covalent bond, and not a bond energy) and the bond order ICOBI come from our DFT code's own, still provisional projection, and compare only between bonds of the same elements. Bader's charges are left out where their basins are in doubt. Löwdin's depend on the projection, and show only trends.", "added_atoms": [{"atoms": "4 S, bonded to 3 W", "height_over_those_Å": 1.5, "Bader_charge_e": -0.79, "Löwdin_charge_e": -0.17, "S–W": {"length_Å": 2.414, "ICOHP_eV": -3.74, "ICOBI": 0.65}}], "lowest_and_highest_added_atom_over_the_starting_top_Å": [-0.16, -0.16], "mean_distance_to_the_nearest_like_added_atom_Å": {"S": 5.72}, "the_surface's_atoms": [{"atoms": "12 W, bonded to 1 S of the added atoms", "rise_Å": 0.0, "Bader_charge_e": [1.18, 1.24], "change_of_Löwdin_charge_e": 0.03, "back_bonds_an_atom": {"before": 6.0, "kept": 5.0, "lost_in_the_exchange": 1.0}, "kept_back_bonds": {"to": "Se", "length_Å": [2.53, 2.533], "ICOHP_eV": [-3.38, -3.37], "ICOBI": [0.654, 0.654]}}], "broken_back_bonds_in_the_cell": 0}, "levels_eV": {"about": "The edges are the highest filled and lowest empty levels on the mesh, from the vacuum over the top face.", "edges": {"r²SCAN+rVV10": {"before": {"whole_slab": [-5.35, -3.65]}, "after": {"whole_slab": [-5.5, -3.84]}}, "HSE06": {"before": {"whole_slab": [-5.48, -3.44]}, "after": {"whole_slab": [-5.64, -3.64]}}}, "rise_of_the_vacuum_level_over_the_held_atoms'_potential": {"r²SCAN+rVV10": 0.15, "RPBE": 0.16, "rev-vdW-DF2": 0.15, "HSE06": 0.16}}, "other_structures": {"others_that_r²SCAN+rVV10_relaxed_to_within_0.01_to_0.2_eV_a_cell": 2}, "structure": {"about": "Relaxed in r²SCAN+rVV10, in Cartesian Å, and without its 0 deepest atoms.", "cell": [[13.2, 0.0, 0.0], [-6.6, 11.431, 0.0], [0.0, 0.0, 23.0]], "added": ["S 8.25 0.95 5.17", "S 8.25 6.67 5.17", "S 1.65 6.67 5.17", "S 1.65 0.95 5.17"], "others": ["Se 6.61 3.81 5.34", "Se 3.29 9.53 5.34", "Se 9.89 3.81 5.34", "Se 0.01 9.53 5.34", "Se 4.95 6.67 5.34", "Se -1.65 6.67 5.34", "Se 6.61 9.53 5.34", "Se 0.01 3.81 5.34", "Se -3.31 9.53 5.34", "Se 11.55 0.95 5.34", "Se 3.29 3.81 5.34", "Se 4.95 0.95 5.34", "W 3.29 7.61 3.67", "W 9.89 1.90 3.67", "W -3.31 7.62 3.67", "W 6.61 7.61 3.67", "W 6.61 1.90 3.67", "W 0.01 7.62 3.67", "W 4.95 4.76 3.67", "W -1.65 4.76 3.67", "W 4.95 10.48 3.67", "W -1.65 10.48 3.67", "W 3.29 1.90 3.67", "W 0.01 1.90 3.67", "W 1.65 10.49 3.67", "W 8.25 4.78 3.67", "W 1.65 4.78 3.67", "W -4.95 10.49 3.67", "Se 8.25 0.95 2.00", "Se 8.25 6.67 2.00", "Se 6.60 3.81 2.00", "Se 4.95 6.67 2.00", "Se 9.90 3.81 2.00", "Se 3.30 9.53 2.00", "Se -1.65 6.67 2.00", "Se 0.00 9.53 2.00", "Se 3.30 3.81 2.00", "Se 1.65 6.67 2.00", "Se -3.30 9.53 2.00", "Se 11.55 0.95 2.00", "Se 6.60 9.53 2.00", "Se 4.95 0.95 2.00", "Se 0.00 3.81 2.00", "Se 1.65 0.95 2.00"]}, "run_times": ["r²SCAN+rVV10 relaxation of the starting surface in our DFT code, with other functionals' single points (48 atoms): 1,928 s on 16 vCPUs (AMD EPYC 9755).", "r²SCAN+rVV10 relaxations of a gas in our DFT code, with other functionals' single points, 5 runs (1 to 3 atoms): 191 to 1,272 s each on 8 vCPUs (AMD EPYC, AMD EPYC 9755).", "relaxations with the treatment undone, on the learned potential PET-MAD-S (1.6): 53 s on 16 vCPUs (AMD EPYC 9755).", "r²SCAN+rVV10 relaxations of the surfaces that products leave behind, in our DFT code, with other functionals' single points (47 atoms): 2,193 s on 16 vCPUs (AMD EPYC 9755).", "HSE06 single points in our DFT code, from r²SCAN+rVV10's states, 2 runs (47 to 48 atoms): 52 to 90 s each on one H100.", "basin hopping on the learned potential PET-MAD-S (1.6), 2 runs (48 atoms): 1,648 to 1,687 s each on 16 vCPUs (AMD EPYC 9755).", "r²SCAN+rVV10 relaxations of a coverage's candidates in our DFT code, with other functionals' single points (48 atoms): 2,614 s on 16 vCPUs (AMD EPYC 9755).", "relaxations with a learned potential, and not DFT (48 atoms): 1 s on one shared H100.", "a look for atoms to remove, on the learned potential PET-MAD-S (1.6): 2 s on 16 vCPUs (AMD EPYC 9755)."]}